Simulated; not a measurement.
{"formula": "CaNiNpO6", "space_group": "C2/c", "property": "magnetic ground state among collinear orders", "method": {"name": "r²SCAN+U (U = 2.4 eV on Ni and 1 eV on Np)", "program": "dft", "known_error": "On oxides and halides with a U in our tests, it told rightly whether a magnet has a net moment or is an antiferromagnet in 158 of 184, missed measured ordered moments by 0.3 μB on average, and gave an order to 10 of 11 that really have none."}, "notes": ["The moments are spins alone, and a site's is that within a sphere whose radius is about 0.4 of its atom's shortest bond.", "A label such as O2 counts that element's sites, in the structure's order.", "The values with spin–orbit coupling rest on a further run, with no atom moved and the spins started along c. All the others leave it out.", "In our tests on oxides, the gap in r²SCAN with a U missed measured ones by 0.5 eV on average, and was about as often too wide as too narrow.", "With spin–orbit coupling a gap in r²SCAN+U is usually too narrow, so it needn't be nearer the real one than the gap without."], "caution": "Some of these results are doubtful; see the notes after them.", "structure": {"cell": {"a": 5.329, "b": 8.784, "c": 10.132, "beta": 91.93}, "sites": [["Ca", "4a", 0, 0, 0], ["Ni", "4e", 0, 0.3247, 0.25], ["Np", "4e", 0, 0.6617, 0.25], ["O", "8f", 0.1337, 0.4856, 0.3575], ["O", "8f", 0.1692, 0.1762, 0.3523], ["O", "8f", 0.1695, 0.1864, 0.8615]], "relaxed_in": "r²SCAN+U (U = 2.4 eV on Ni and 1 eV on Np)", "starting_structure": "a calculated one from the Alexandria database"}, "values": {"magnetic_order": "antiferromagnetic", "kind_of_order_is_decided_in_this_method": true, "net_moment_μB_per_formula_unit": 0.0, "site_moments_μB": {"Ni": [0.97, -0.97], "O2": [0.03, -0.03], "O1": [0.05, -0.05], "O3": [0.06, -0.06]}, "with_spin_orbit": {"sizes_of_spin_moments_μB": {"Ni": 0.98}}, "without_it_on_the_same_k_points": {"sizes_of_spin_moments_μB": {"Ni": 0.97}}, "list_of_orders": [{"order": "parallel spins (1.2 μB on Ni)", "energy_meV_per_magnetic_atom": 0}, {"order": "spins opposed in none of the Ni–Ni pairs at 5.19 Å and half at 5.89 Å (1.2 μB on Ni)", "energy_meV_per_magnetic_atom": 5.0}, {"order": "spins opposed in none of the Ni–Ni pairs at 5.19 Å and all at 5.89 Å (1.2 μB on Ni)", "energy_meV_per_magnetic_atom": 10.7}, {"order": "the ground state's order (spins opposed in 2/3 of the Ni–Ni pairs at 5.19 Å and half at 5.89 Å)", "energy_meV_per_magnetic_atom": 22}]}, "ground_state": {"method": "r²SCAN+U", "program": "dft", "energy_above_hull_meV_per_atom": 136}, "notes_on_the_results": {"notes": ["By their coarse meshes of k-points, the list's energies can be several meV off.", "The crystal's relaxation began in space group P-31c with 18 atoms in the primitive cell, and didn't keep that symmetry.", "Spins are opposed in half of the Ni–Ni pairs at 5.14 Å and in all at 5.33 Å.", "This is the lowest state found from nine collinear starts. The list's distances and energies, per Ni, are from rougher runs with fewer k-points, on the structure to which parallel spins first relaxed. With the two compared states relaxed and with the full k-points, this state lies 0.9 meV per Ni below parallel spins. The list leaves out further states, from +26 up.", "This order ends lower than in the list, after a relaxation that strains the crystal by up to 3.4% and shifts atoms by up to 0.11 Å.", "The starting structure's symmetry leaves electrons in a partly filled degenerate level, which this order's lower symmetry splits. Parallel spins weren't found with the same distortion, so the small difference between the two may hold more than a coupling of the spins.", "The electrons with a U may settle in several states, and this is the lowest that a search found in this cell.", "The ground state's band edges weren't searched for again with spin–orbit coupling, so its gap with that may be too wide."]}}